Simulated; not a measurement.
{"formula": "Cu3(SeO3)2F2", "space_group": "C2/m", "property": "magnetic ground state among collinear orders", "method": {"name": "r²SCAN+U+rVV10 (U = 3 eV on Cu)", "program": "dft", "known_error": "It can choose the wrong order, or give one to a crystal that really has none, and on three antiferromagnets of divalent Cu in our tests, r²SCAN with a U made the strongest coupling 1.3 to 1.9 times the measured one. Its competing phases and elements may have used one too. Put on one zero, their energies agreed within 0.13 meV per atom in nine of ten, but about one magnetic run in fifty ended in another state."}, "notes": ["The moments are spins alone, and a site's is that within a sphere whose radius is about 0.4 of its atom's shortest bond.", "A label such as Cu1 counts that element's sites, in the structure's order.", "In our tests on ten oxides and oxychlorides of divalent Cu, the gap in r²SCAN with a U missed measured ones by 0.4 eV on average, and was from 1.0 too narrow to 0.4 too wide."], "caution": "Some of these results are doubtful; see the notes after them.", "structure": {"cell": {"a": 8.704, "b": 6.206, "c": 6.666, "beta": 109.49}, "sites": [["Cu", "2a", 0, 0, 0], ["Cu", "4i", 0.4642, 0, 0.2454], ["Se", "4i", 0.1574, 0, 0.6955], ["O", "4i", 0.3502, 0, 0.8576], ["O", "8j", 0.0679, 0.1913, 0.8139], ["F", "4i", 0.3233, 0, 0.4034]], "relaxed_in": "r²SCAN+U+rVV10 (U = 3 eV on Cu)", "starting_structure": "a calculated one, made by putting other elements into a structure from the Materials Project or the Crystallography Open Database and relaxing it with the learned potential PET-OMat"}, "values": {"magnetic_order": "antiferromagnetic", "kind_of_order_is_decided_in_this_method": true, "net_moment_μB_per_formula_unit": 0.0, "site_moments_μB": {"Cu1": [0.67, -0.67], "Cu2": [0.74, -0.74], "O1": [0.04, -0.04], "F": [0.06, -0.06]}, "list_of_orders": [{"order": "the ground state's order (spins opposed in all of the Cu2–Cu2 pairs at 3.18 Å, none at 3.56 Å, all of the Cu1–Cu2 pairs at 3.58 Å and none at 3.88 Å)", "energy_meV_per_magnetic_atom": -38}, {"order": "spins opposed in none of the Cu2–Cu2 pairs at 3.18 Å, none at 3.56 Å, all of the Cu1–Cu2 pairs at 3.58 Å and none at 3.88 Å", "energy_meV_per_magnetic_atom": -37}, {"order": "spins opposed in all of the Cu2–Cu2 pairs at 3.18 Å, none at 3.56 Å, all of the Cu1–Cu2 pairs at 3.58 Å and all at 3.88 Å", "energy_meV_per_magnetic_atom": -35}, {"order": "parallel spins", "energy_meV_per_magnetic_atom": 0}]}, "ground_state": {"method": "r²SCAN+U+rVV10", "program": "dft", "energy_above_hull_meV_per_atom": 68}, "notes_on_the_results": {"notes": ["By their coarse meshes of k-points, the list's energies can be several meV off.", "Spins are opposed in all of the Cu2–Cu2 pairs at 3.24 Å and in none at 3.53 Å.", "This is the lowest state found from 19 collinear starts. The list's distances and energies, per Cu, are from rougher runs with fewer k-points, on the structure relaxed from parallel spins. With the two compared states relaxed and with the full k-points, this state lies 40 meV per Cu below parallel spins. The list leaves out further states, from −34 up.", "The electrons with a U may settle in several states, and this is the lowest that a search found in this cell."]}}